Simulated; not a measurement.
{"formula": "Li2IrCuH6", "space_group": "P-3m1", "property": "band gap", "method": {"name": "HSE06, without phonons or spin–orbit coupling, but for the values that name the coupling", "program": "dft", "known_error": "In our tests on nine compounds of Pd, Pt or Ir without moments, none an oxide, fluoride or chloride, HSE06 missed the measured gap by 0.3 eV on average, either way."}, "notes": ["In our tests on eight semiconductors of Ru or Ir, HSE06's gaps were 0.3 eV wider than measured on average, and r²SCAN's were the nearer in six.", "The change that spin–orbit coupling makes to the gap is from HSE06 made self-consistent with it."], "structure": {"cell": {"a": 4.747, "c": 4.967}, "sites": [["Li", "2d", "1/3", "2/3", 0.1105], ["Ir", "1a", 0, 0, 0], ["Cu", "1b", 0, 0, 0.5], ["H", "6i", 0.1608, 0.8392, 0.7934]], "relaxed_in": "r²SCAN", "starting_structure": "a calculated one from the Alexandria database"}, "values": {"band_gap_eV": 2.32, "gap_type": "indirect", "valence_top_at": "A", "conduction_bottom_at": "L", "least_direct_gap_eV": 2.91, "least_direct_gap_at": "L", "band_gap_with_spin_orbit_eV": 2.19, "least_direct_gap_with_spin_orbit_eV": 2.94}, "ground_state": {"method": "r²SCAN", "program": "dft", "energy_above_hull_meV_per_atom": 39, "band_gap_eV": 1.28, "band_gap_with_spin_orbit_eV": 1.17, "magnetic_order": "none"}, "run_times": {"this_property": ["HSE06 single point with band energies (10 atoms, 180 k-points, bands at 2 k-points): 10 s on 16 vCPUs (AMD EPYC).", "HSE06 single point (10 atoms, 48 k-points): 9 s on 16 vCPUs (Intel Xeon).", "HSE06+SOC single point (10 atoms, 48 k-points): 22 s on 16 vCPUs (Intel Xeon).", "Together these used 11 vCPU-minutes."]}}